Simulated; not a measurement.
{"formula": "TaFeSi", "space_group": "Pnma", "property": "orbital make-up of the electronic states", "method": {"name": "r²SCAN, with Löwdin's projections of the states", "program": "our DFT code", "known_error": "In our tests on 61 crystals, our DFT code and VASP agreed within 0.05 eV on a centre and 1 point on a share nine times in ten, but another choice of orbitals often changes a share by 10 to 60% of itself, and typically moves a centre by 0.1 eV, or by 0.3 for an early metal's d and 0.7 for a metal's p."}, "notes": ["Our DFT code projects the states on free atoms' orbitals, made orthogonal by Löwdin's method, and our own script averages over energy, so counts and shares are approximate.", "A shell's centre is the mean energy of the middle 80% of its filled states, over all its element's atoms, and its marks are the means around their 10% and 90% points. Its count includes its share of the bonds, so a formally empty shell has one too.", "Energies are from the Fermi level, and states are counted down to −12 eV, or −17 for Ta 5d and Si 3p. A shell may have gaps between its marks, so its centre is a mean and needn't be a level. Weight in a distant band can pull a mark far out, and the centre too.", "Densities of states are of both spins, and are converged to about 5%, except beside narrow peaks and in dips. Those at the Fermi level are averaged over about 0.1 eV, so beside a steep edge they take in its tail.", "The rest of the states lies in shells that aren't named, such as most elements' outer s, or in no orbital, as between the atoms. Most metals' empty p shells aren't projected on, so their neighbours' counts and shares take in part of that weight.", "These states are calculated without spin–orbit coupling, which would split Ta 5d.", "The remaining notes are on the crystal's structure and ground state.", "r²SCAN can give a metal moments that are too large, or that the real one lacks, and can choose the wrong order."], "caution": "The crystal's structure or ground state is in some doubt; see the notes after the results.", "structure": {"cell": {"a": 6.292, "b": 3.513, "c": 7.401}, "sites": [["Ta", "4c", 0.0328, 0.25, 0.1681], ["Fe", "4c", 0.1374, 0.25, 0.564], ["Si", "4c", 0.2673, 0.25, 0.8698]], "relaxed_in": "r²SCAN", "starting_structure": "a calculated one from the Materials Project"}, "values": {"filled_shells": {"Ta 5d": {"electrons_per_atom": 4.2, "centre_eV": -3.01, "lower_mark_eV": -6.9, "upper_mark_eV": -0.7}, "Fe 3d": {"electrons_per_atom": 6.8, "centre_eV": -2.8, "lower_mark_eV": -4.8, "upper_mark_eV": -0.9}, "Si 3p": {"electrons_per_atom": 3.1, "centre_eV": -4.32, "lower_mark_eV": -6.7, "upper_mark_eV": -1.9}}, "states_at_the_fermi_level_per_eV_per_atom": 0.57, "mean_states_per_eV_per_atom_in_ranges_from_the_fermi_level": {"−1.5 to 0 eV": 0.59, "−0.3 to 0 eV": 0.5, "0 to 0.3 eV": 0.52, "0 to 1.5 eV": 0.67}, "shares_at_the_fermi_level_percent": {"Fe 3d": 51, "Ta 5d": 38, "Si 3p": 6, "the rest": 5}, "states_at_the_fermi_level_per_eV_per_atom_of_its_element": {"Ta 5d": 0.64, "Fe 3d": 0.87, "Si 3p": 0.1}}, "ground_state": {"method": "r²SCAN", "program": "our DFT code", "energy_above_hull_meV_per_atom": 0, "magnetic_order": "antiferromagnetic"}, "notes_on_the_results": {"notes": ["Within 1.5 eV of the Fermi level the density of states, per eV and atom and averaged over about 0.1 eV, is highest (0.88) at +0.90 eV. Within 1.5 eV of the Fermi level it is lowest (0.43) at −0.45 eV.", "The remaining notes are on the crystal's structure and ground state.", "Learned potentials relaxed some other structures of this formula and put them higher, and DFT didn't calculate them, so one may still be lower."]}, "run_times": {"this_property": ["Our DFT code, r²SCAN single point with density of states (12 atoms, 300 k-points, 1,881-point k-mesh for the density of states, spin-polarised): 50 s on 16 vCPUs (AMD EPYC)."]}}